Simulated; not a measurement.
{"formula": "BaS2F10", "space_group": "C2/c", "property": "spin–orbit splittings at the band edges", "method": {"name": "r²SCAN with spin–orbit coupling", "program": "dft", "known_error": "In our tests on 11 semiconductors with no atom heavier than tellurium, r²SCAN's split-off energies were typically 5% under the measured ones (in Carrier and Wei, arXiv:cond-mat/0403409), while its gaps are usually too narrow, and its spin splittings have had only one test against measurement (Sakano et al., arXiv:1205.3005)."}, "notes": ["The bands, and so the gap, were made self-consistent with spin–orbit coupling, with no atom moved.", "The crystal has an inversion, which with time reversal keeps every level twofold, so no band's spins are split.", "Coordinates of k are in the reciprocal axes of the conventional cell.", "The remaining notes are on the crystal's structure and ground state.", "The gap of a halide in r²SCAN+rVV10 is typically 25 to 35% too narrow, by our tests."], "caution": "The crystal's structure or ground state is in some doubt; see the notes after the results.", "values": {"r²SCAN_gap_without_the_coupling_eV": 5.14, "r²SCAN_gap_with_the_coupling_eV": 5.14, "valence_top_at": "Γ", "conduction_bottom_at": "zone-boundary point k = (0.5, 0.5, −0.5)", "valence_spin_splitting_meV": 0, "valence_spin_splitting_coefficient_α_eV_Å": 0, "conduction_spin_splitting_meV": 0, "conduction_spin_splitting_coefficient_α_eV_Å": 0}, "structure": {"cell": {"a": 16.582, "b": 4.503, "c": 10.429, "beta": 108.05}, "sites": [["Ba", "4e", 0, 0.0813, 0.25], ["S", "8f", 0.1506, 0.4371, 0.5455], ["F", "8f", 0.064, 0.2698, 0.5421], ["F", "8f", 0.0707, 0.4088, 0.8663], ["F", "8f", 0.1154, 0.2915, 0.137], ["F", "8f", 0.1665, 0.1372, 0.4548], ["F", "8f", 0.1998, 0.2743, 0.6832]], "relaxed_in": "r²SCAN+rVV10", "starting_structure": "a guess, made by putting other elements into another crystal's structure, and relaxing or resizing it with learned potentials"}, "ground_state": {"method": "r²SCAN+rVV10", "program": "dft", "energy_above_hull_meV_per_atom": 84, "magnetic_order": "none"}, "notes_on_the_results": {"notes": ["Without the coupling, neither edge is a threefold level that lies clear of the other bands, so no split-off energy is given.", "The remaining notes are on the crystal's structure and ground state.", "The crystal's relaxation moved far from the starting structure."]}, "run_times": {"this_property": ["r²SCAN single point (26 atoms, 25 k-points): 11 s on 4 vCPUs (AMD EPYC).", "r²SCAN single point (26 atoms, 120 k-points): 11 s on 16 vCPUs (AMD EPYC).", "r²SCAN single point with band energies, 3 runs (26 atoms, 25 k-points): from 8 s (bands at 15 k-points) to 17 s (bands at 66 k-points) on 16 vCPUs (AMD EPYC), summing to 35 s.", "r²SCAN+SOC single point with band energies (26 atoms, 25 k-points, with a search for the band edges over many further k-points): 25 s on 16 vCPUs (AMD EPYC).", "Together these used 20 vCPU-minutes."]}}